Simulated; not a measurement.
{"formula": "C11H11ClN2O6S", "space_group": "P-1", "property": "orbital make-up of the electronic states", "method": {"name": "r²SCAN+rVV10, with Löwdin's projections of the states", "program": "our DFT code", "known_error": "In our tests on 61 crystals, our DFT code and VASP agreed within 0.05 eV on a centre and 1 point on a share nine times in ten, but another choice of orbitals often changes a share by 10 to 60% of itself, and typically moves a centre by 0.1 eV, or by 0.3 for an early metal's d and 0.7 for a metal's p."}, "notes": ["Our DFT code projects the states on free atoms' orbitals, made orthogonal by Löwdin's method, and our own script averages over energy, so counts and shares are approximate.", "A shell's centre is the mean energy of the middle 80% of its filled states, over all its element's atoms, and its marks are the means around their 10% and 90% points. Its count includes its share of the bonds, so a formally empty shell has one too.", "Energies are from the valence-band top, and states are counted down to −12 eV. A shell may have gaps between its marks, so its centre is a mean and needn't be a level. Weight in a distant band can pull a mark far out, and the centre too.", "The shares of the highest filled and the lowest empty state are means over any states that are degenerate with them. Those within 0.3 eV can differ, since a flatter band nearby can outweigh that state.", "The rest of the states lies in shells that aren't named, such as most elements' outer s, or in no orbital, as between the atoms.", "The remaining notes are on the crystal's structure and ground state.", "In a crystal of molecules, the gap in r²SCAN+rVV10 was typically 35 to 45% narrower than by G₀W₀ in our tests."], "caution": "Some of these results are doubtful; see the notes after them.", "structure": {"cell": {"a": 5.465, "b": 7.503, "c": 15.888, "alpha": 81.82, "beta": 80.71, "gamma": 76.01}, "sites": [["C", "2i", -0.0288, 0.2358, 0.4663], ["C", "2i", 0.0896, 0.6897, 0.0684], ["C", "2i", 0.0861, 0.9199, 0.1603], ["C", "2i", 0.154, 0.7555, 0.6718], ["C", "2i", 0.1756, 0.8164, 0.5844], ["C", "2i", 0.1478, 0.9845, 0.8643], ["C", "2i", 0.1451, 0.2138, 0.9549], ["C", "2i", 0.1538, 0.4069, 0.3451], ["C", "2i", 0.141, 0.3477, 0.431], ["C", "2i", 0.2034, 0.755, 0.1263], ["C", "2i", 0.2664, 0.0502, 0.9207], ["H", "2i", -0.0475, 0.1913, 0.5345], ["H", "2i", 0.0188, 0.3998, 0.2324], ["H", "2i", 0.1838, 0.5616, 0.0419], ["H", "2i", 0.1752, 0.9705, 0.2056], ["H", "2i", 0.2328, 0.2656, 1], ["H", "2i", 0.3086, 0.9024, 0.5584], ["H", "2i", 0.273, 0.4979, 0.3121], ["H", "2i", 0.2568, 0.3908, 0.4699], ["H", "2i", 0.4155, 0.8908, 0.6941], ["H", "2i", 0.3848, 0.6785, 0.145], ["H", "2i", 0.4503, 0.9733, 0.9369], ["O", "2i", 0.1339, 0.6387, 0.8592], ["O", "2i", 0.1642, 0.212, 0.6525], ["O", "2i", 0.4028, 0.9372, 0.3458], ["O", "2i", 0.4127, 0.3125, 0.7378], ["O", "2i", 0.5145, 0.6306, 0.4132], ["O", "2i", 0.447, 0.2788, 0.1538], ["N", "2i", 0.009, 0.3541, 0.2963], ["N", "2i", 0.3038, 0.8005, 0.7232], ["S", "2i", 0.2936, 0.768, 0.8292], ["Cl", "2i", 0.413, 0.2415, 0.6579]], "relaxed_in": "r²SCAN+rVV10", "starting_structure": "a measured one from the Crystallography Open Database"}, "values": {"filled_shells": {"C 2p": {"electrons_per_atom": 2.8, "centre_eV": -4.51, "lower_mark_eV": -9.3, "upper_mark_eV": -0.7}, "H 1s": {"electrons_per_atom": 0.6, "centre_eV": -5.87, "lower_mark_eV": -10.0, "upper_mark_eV": -2.9}, "O 2p": {"electrons_per_atom": 4.7, "centre_eV": -3.3, "lower_mark_eV": -7.6, "upper_mark_eV": -0.8}, "N 2p": {"electrons_per_atom": 3.6, "centre_eV": -6.06, "lower_mark_eV": -10.7, "upper_mark_eV": -1.4}, "S 3p": {"electrons_per_atom": 1.5, "centre_eV": -7.36, "lower_mark_eV": -10.2, "upper_mark_eV": -4.2}, "Cl 3p": {"electrons_per_atom": 1.4, "centre_eV": -7.62, "lower_mark_eV": -7.9, "upper_mark_eV": -6.0}}, "shares_within_0.3_eV_of_the_valence_band_top_percent": {"C 2p": 69, "N 2p": 20, "O 2p": 9, "the rest": 1}, "shares_within_0.3_eV_of_the_conduction_band_bottom_percent": {"C 2p": 72, "N 2p": 19, "S 3p": 2, "O 2p": 1, "the rest": 6}, "shares_of_the_highest_filled_state_percent": {"C 2p": 67, "N 2p": 21, "O 2p": 11, "the rest": 1}, "shares_of_the_lowest_empty_state_percent": {"C 2p": 70, "N 2p": 17, "S 3p": 4, "O 2p": 2, "the rest": 7}}, "ground_state": {"method": "r²SCAN+rVV10", "program": "our DFT code", "energy_above_hull_meV_per_atom": 489, "magnetic_order": "none"}, "notes_on_the_results": {"notes": ["What a shell has below the lowest energy that is counted, as in the 2s bands of N, O and F, is left out, so its count can be short. That limit may run through a band here, so the marks and centres of N 2p and S 3p may depend on it.", "The remaining notes are on the crystal's structure and ground state.", "The crystal's relaxation moved far from the starting structure.", "Its volume ends 6% smaller than in the measured structure from which it began. The calculation leaves out thermal and zero-point expansion."]}, "run_times": {"this_property": ["Our DFT code, r²SCAN+rVV10 single point with density of states (64 atoms, 60 k-points, 352-point k-mesh for the density of states): 4.0 min on 16 vCPUs (Intel Xeon)."]}}